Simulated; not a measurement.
{"formula": "Rh2VAl", "space_group": "P4/mmm", "property": "orbital make-up of the electronic states", "method": {"name": "r²SCAN, with Löwdin's projections of the states", "program": "our DFT code", "known_error": "In our tests on 61 crystals, our DFT code and VASP agreed within 0.05 eV on a centre and 1 point on a share nine times in ten, but another choice of orbitals often changes a share by 10 to 60% of itself, and typically moves a centre by 0.1 eV, or by 0.3 for an early metal's d and 0.7 for a metal's p."}, "notes": ["Our DFT code projects the states on free atoms' orbitals, made orthogonal by Löwdin's method, and our own script averages over energy, so counts and shares are approximate.", "A shell's centre is the mean energy of the middle 80% of its filled states, over all its element's atoms, and its marks are the means around their 10% and 90% points. Its count includes its share of the bonds, so a formally empty shell has one too.", "Energies are from the Fermi level, and states are counted down to −12 eV, or −17 for V 3d and Al 3p. A shell may have gaps between its marks, so its centre is a mean and needn't be a level. Weight in a distant band can pull a mark far out, and the centre too.", "Densities of states are of both spins, and are converged to about 5%, except beside narrow peaks and in dips. Those at the Fermi level are averaged over about 0.1 eV, so beside a steep edge they take in its tail.", "The rest of the states lies in shells that aren't named, such as most elements' outer s, or in no orbital, as between the atoms. Most metals' empty p shells aren't projected on, so their neighbours' counts and shares take in part of that weight.", "The remaining notes are on the crystal's structure and ground state.", "r²SCAN can give a metal moments that are too large, or that the real one lacks, and can choose the wrong order."], "caution": "The crystal's structure or ground state is in some doubt; see the notes after the results.", "values": {"filled_shells": {"Rh 4d": {"electrons_per_atom": 8.4, "centre_eV": -3.25, "lower_mark_eV": -5.2, "upper_mark_eV": -1.4}, "V 3d": {"electrons_per_atom": 3.7, "centre_eV": -2.13, "lower_mark_eV": -4.6, "upper_mark_eV": -0.4}, "Al 3p": {"electrons_per_atom": 2.2, "centre_eV": -4.34, "lower_mark_eV": -7.7, "upper_mark_eV": -1.1}}, "states_at_the_fermi_level_per_eV_per_atom": 0.45, "mean_states_per_eV_per_atom_in_ranges_from_the_fermi_level": {"−1.5 to 0 eV": 0.65, "−0.3 to 0 eV": 0.49, "0 to 0.3 eV": 0.47, "0 to 1.5 eV": 0.87}, "shares_at_the_fermi_level_percent": {"V 3d": 53, "Rh 4d": 33, "Al 3p": 6, "the rest": 9}, "states_at_the_fermi_level_per_eV_per_atom_of_its_element": {"Rh 4d": 0.3, "V 3d": 0.94, "Al 3p": 0.098}}, "structure": {"cell": {"a": 2.841, "c": 6.66}, "sites": [["Rh", "2g", 0, 0, 0.2602], ["V", "1c", 0.5, 0.5, 0], ["Al", "1d", 0.5, 0.5, 0.5]], "relaxed_in": "r²SCAN", "starting_structure": "a calculated one from the Alexandria database"}, "ground_state": {"method": "r²SCAN", "program": "our DFT code", "energy_above_hull_meV_per_atom": 23, "magnetic_order": "antiferromagnetic"}, "notes_on_the_results": {"notes": ["Within 1.5 eV of the Fermi level the density of states, per eV and atom and averaged over about 0.1 eV, is highest (1.14) at +1.35 eV. Within 1.5 eV of the Fermi level it is lowest (0.44) at +0.05 eV.", "The remaining notes are on the crystal's structure and ground state.", "A non-collinear magnetic order, of which none was calculated, is likely to be lower.", "In its magnetic order, a distortion shifts atoms by up to 0.04 Å, which is averaged out in the structure that is given."]}, "run_times": {"this_property": ["Our DFT code, r²SCAN single point with density of states (16 atoms, 270 k-points, 1,280-point k-mesh for the density of states, spin-polarised): 56 s on 16 vCPUs (AMD EPYC)."]}}